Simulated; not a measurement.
{"formula": "CuTi2S4", "space_group": "R-3m", "property": "orbital make-up of the electronic states", "method": {"name": "r²SCAN, with Löwdin's projections of the states", "program": "our DFT code", "known_error": "In our tests on 61 crystals, our DFT code and VASP agreed within 0.05 eV on a centre and 1 point on a share nine times in ten, but another choice of orbitals often changes a share by 10 to 60% of itself, and typically moves a centre by 0.1 eV, or by 0.3 for an early metal's d and 0.7 for a metal's p."}, "notes": ["Our DFT code projects the states on free atoms' orbitals, made orthogonal by Löwdin's method, and our own script averages over energy, so counts and shares are approximate.", "A shell's centre is the mean energy of the middle 80% of its filled states, over all its element's atoms, and its marks are the means around their 10% and 90% points. Its count includes its share of the bonds, so a formally empty shell has one too.", "Energies are from the Fermi level, and states are counted down to −12 eV, or −17 for Ti 3d and S 3p. A shell may have gaps between its marks, so its centre is a mean and needn't be a level. Weight in a distant band can pull a mark far out, and the centre too.", "Densities of states are of both spins, and are converged to about 5%, except beside narrow peaks and in dips. Those at the Fermi level are averaged over about 0.1 eV, so beside a steep edge they take in its tail.", "The rest of the states lies in shells that aren't named, such as most elements' outer s, or in no orbital, as between the atoms. Most metals' empty p shells aren't projected on, so their neighbours' counts and shares take in part of that weight.", "The remaining notes are on the crystal's structure and ground state.", "A real form can lie above another if it is made at high pressure or temperature. DFT can also misrank two forms, as r²SCAN puts rutile above anatase, and hcp Co above bcc.", "Without a U, r²SCAN can turn an insulating sulfide or selenide with moments into a metal, as r²SCAN did GaV₄S₈ in our tests, though most such metals had no gap in HSE06 either.", "r²SCAN can give a metal moments that are too large, or that the real one lacks, and can choose the wrong order."], "caution": "The crystal's structure or ground state is in some doubt; see the notes after the results.", "structure": {"cell": {"a": 7.022, "c": 34.694}, "sites": [["Cu", "6c", 0, 0, 0.1465], ["Cu", "6c", 0, 0, 0.3127], ["Ti", "3a", 0, 0, 0], ["Ti", "3b", 0, 0, 0.5], ["Ti", "18h", 0.1662, 0.8338, 0.2511], ["S", "6c", 0, 0, 0.2115], ["S", "6c", 0, 0, 0.3767], ["S", "18h", 0.1593, 0.8407, 0.5422], ["S", "18h", 0.1603, 0.8397, 0.9563]], "relaxed_in": "r²SCAN", "starting_structure": "a measured one from the Crystallography Open Database"}, "values": {"filled_shells": {"Cu 3d": {"electrons_per_atom": 9.6, "centre_eV": -2.92, "lower_mark_eV": -4.8, "upper_mark_eV": -1.5}, "Ti 3d": {"electrons_per_atom": 2.7, "centre_eV": -3.25, "lower_mark_eV": null, "upper_mark_eV": -0.3}, "S 3p": {"electrons_per_atom": 4.7, "centre_eV": -4.03, "lower_mark_eV": -5.9, "upper_mark_eV": -1.8}}, "states_at_the_fermi_level_per_eV_per_atom": 0.41, "mean_states_per_eV_per_atom_in_ranges_from_the_fermi_level": {"−1.5 to 0 eV": 0.31, "−0.3 to 0 eV": 0.4, "0 to 0.3 eV": 0.36, "0 to 1.5 eV": 0.83}, "shares_at_the_fermi_level_percent": {"Ti 3d": 83, "S 3p": 9, "Cu 3d": 2, "the rest": 5}, "states_at_the_fermi_level_per_eV_per_atom_of_its_element": {"Cu 3d": 0.067, "Ti 3d": 1.2, "S 3p": 0.068}}, "ground_state": {"method": "r²SCAN", "program": "our DFT code", "energy_above_hull_meV_per_atom": 22, "magnetic_order": "ferromagnetic", "kind_of_order_is_decided_in_this_method": false}, "notes_on_the_results": {"notes": ["Part of Ti 3d lies far down, among the s bands, which pull its lower mark down to −8.1 eV, so that isn't given as a value.", "Within 1.5 eV of the Fermi level the density of states, per eV and atom and averaged over about 0.1 eV, is highest (1.47) at +1.10 eV. Within 1.5 eV of the Fermi level it is lowest (0.053) at −0.55 eV.", "The remaining notes are on the crystal's structure and ground state.", "The crystal lies 22 meV per atom above another structure of this formula, a measured one (COD 4311684) in space group Fd-3m.", "The magnetic order is undecided, since the lowest states are too close to rank with confidence."]}, "run_times": {"this_property": ["Our DFT code, r²SCAN single point with density of states (28 atoms, 6×6×6 k-mesh, 11×11×11 k-mesh for the density of states, spin-polarised): 5.0 min on 16 vCPUs (AMD EPYC)."]}}